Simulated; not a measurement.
{"formula": "Ti2Ir2PdCuAl2", "space_group": "P-4m2", "property": "orbital make-up of the electronic states", "method": {"name": "r²SCAN, with Löwdin's projections of the states", "program": "our DFT code", "known_error": "In our tests on 61 crystals, our DFT code and VASP agreed within 0.05 eV on a centre and 1 point on a share nine times in ten, but another choice of orbitals often changes a share by 10 to 60% of itself, and typically moves a centre by 0.1 eV, or by 0.3 for an early metal's d and 0.7 for a metal's p."}, "notes": ["Our DFT code projects the states on free atoms' orbitals, made orthogonal by Löwdin's method, and our own script averages over energy, so counts and shares are approximate.", "A shell's centre is the mean energy of the middle 80% of its filled states, over all its element's atoms, and its marks are the means around their 10% and 90% points. Its count includes its share of the bonds, so a formally empty shell has one too.", "Energies are from the Fermi level, and states are counted down to −12 eV, or −17 for Ti 3d and Al 3p. A shell may have gaps between its marks, so its centre is a mean and needn't be a level. Weight in a distant band can pull a mark far out, and the centre too.", "Densities of states are of both spins, and are converged to about 5%, except beside narrow peaks and in dips. Those at the Fermi level are averaged over about 0.1 eV, so beside a steep edge they take in its tail.", "The rest of the states lies in shells that aren't named, such as most elements' outer s, or in no orbital, as between the atoms. Most metals' empty p shells aren't projected on, so their neighbours' counts and shares take in part of that weight.", "These states are calculated without spin–orbit coupling, which would split Ir 5d."], "structure": {"cell": {"a": 4.328, "c": 6.087}, "sites": [["Ti", "2g", 0, 0.5, 0.2552], ["Ir", "1a", 0, 0, 0], ["Ir", "1c", 0.5, 0.5, 0.5], ["Pd", "1b", 0.5, 0.5, 0], ["Cu", "1d", 0, 0, 0.5], ["Al", "2g", 0, 0.5, 0.7454]], "relaxed_in": "r²SCAN", "starting_structure": "a calculated one from the Open Quantum Materials Database"}, "values": {"filled_shells": {"Ti 3d": {"electrons_per_atom": 2.8, "centre_eV": -2.73, "lower_mark_eV": -5.6, "upper_mark_eV": -0.3}, "Ir 5d": {"electrons_per_atom": 8.1, "centre_eV": -3.5, "lower_mark_eV": -5.4, "upper_mark_eV": -1.8}, "Pd 4d": {"electrons_per_atom": 9.2, "centre_eV": -4.18, "lower_mark_eV": -5.8, "upper_mark_eV": -2.1}, "Cu 3d": {"electrons_per_atom": 9.7, "centre_eV": -3.54, "lower_mark_eV": -4.6, "upper_mark_eV": -2.3}, "Al 3p": {"electrons_per_atom": 2.5, "centre_eV": -4.02, "lower_mark_eV": -6.7, "upper_mark_eV": -0.8}}, "states_at_the_fermi_level_per_eV_per_atom": 0.64, "mean_states_per_eV_per_atom_in_ranges_from_the_fermi_level": {"−1.5 to 0 eV": 0.44, "−0.3 to 0 eV": 0.62, "0 to 0.3 eV": 0.59, "0 to 1.5 eV": 0.69}, "shares_at_the_fermi_level_percent": {"Ti 3d": 45, "Ir 5d": 17, "Al 3p": 15, "Pd 4d": 9, "Cu 3d": 6, "the rest": 8}, "states_at_the_fermi_level_per_eV_per_atom_of_its_element": {"Ti 3d": 1.16, "Ir 5d": 0.43, "Pd 4d": 0.48, "Cu 3d": 0.28, "Al 3p": 0.37}}, "ground_state": {"method": "r²SCAN", "program": "our DFT code", "energy_above_hull_meV_per_atom": 27, "magnetic_order": "none"}, "notes_on_the_results": {"notes": ["Within 1.5 eV of the Fermi level the density of states, per eV and atom and averaged over about 0.1 eV, is highest (1.37) at the upper end of that range. Within 1.5 eV of the Fermi level it is lowest (0.23) at +0.75 eV."]}, "run_times": {"this_property": ["Our DFT code, r²SCAN single point with density of states (8 atoms, 384 k-points, 2,475-point k-mesh for the density of states): 69 s on 4 vCPUs (AMD EPYC)."]}}